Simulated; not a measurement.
{"formula": "Pb2HgO2BrCl", "space_group": "Cm", "property": "effective masses", "method": {"name": "r²SCAN without spin–orbit coupling or phonons, as the bare bands' conductivity masses, averaged over each edge's carriers at 300 K", "program": "The DFT code and BoltzTraP2 26.3.1", "known_error": "Without spin–orbit coupling, masses in compounds of Tl, Pb, Bi, Po or At can be far off, and in our tests on two lead chalcogenides were about four times the measured ones or more."}, "notes": ["The layers lie in the ab plane.", "A carrier's mass is the harmonic mean over directions.", "The distance to the next band is the least at one k-point, among the states within 0.1 eV of the edge.", "Spin–orbit coupling on its heavy atoms can change the masses markedly.", "Coordinates of k are in the reciprocal axes of the conventional cell.", "The remaining notes are on the crystal's structure and ground state.", "The gap in r²SCAN is typically 20 to 30% too narrow, by our tests.", "With spin–orbit coupling a gap in r²SCAN is usually too narrow, so it needn't be nearer the real one than the gap without."], "caution": "Some of these results are doubtful; see the notes after them.", "values": {"electron_mass_mₑ": 0.61, "electron_masses_by_direction_mₑ": {"at 14° from c": 0.92, "across that direction": 0.52}, "electron_mass_within_layers_mₑ": 0.59, "electron_density_of_states_mass_mₑ": 0.98, "effective_density_of_conduction_states_at_300_K_per_cm3": 2.4e+19, "conduction_bottom_at": "near k = (0, 0.33, 0)", "distance_to_the_next_conduction_band_eV": 1.03, "hole_mass_mₑ": 1.1, "hole_masses_by_direction_mₑ": {"at 5° from the normal to the bc plane": 1.0, "at 5° from c": 1.1, "along b": 1.3}, "hole_mass_within_layers_mₑ": 1.1, "hole_density_of_states_mass_mₑ": 1.1, "effective_density_of_valence_states_at_300_K_per_cm3": 2.8e+19, "valence_top_at": "zone-boundary point k = (1, 0, 0)", "distance_to_the_next_valence_band_eV": 0.61}, "structure": {"cell": {"a": 11.898, "b": 3.964, "c": 8.2, "beta": 123.32}, "sites": [["Pb", "2a", 0, 0, 0], ["Pb", "2a", 0.3622, 0, 0.5315], ["Hg", "2a", 0.181, 0, 0.7627], ["O", "2a", 0.373, 0, 0.826], ["O", "2a", 0.9915, 0, 0.7067], ["Br", "2a", 0.7567, 0, 0.1095], ["Cl", "2a", 0.6302, 0, 0.4416]], "relaxed_in": "r²SCAN", "starting_structure": "a calculated one from the Open Quantum Materials Database"}, "ground_state": {"method": "r²SCAN", "program": "dft", "energy_above_hull_meV_per_atom": 2, "magnetic_order": "none"}, "notes_on_the_results": {"notes": ["HSE06 puts the conduction bottom at zone-boundary point k = (1, 0, −0.5), so the electrons' masses may differ from these."]}, "run_times": {"this_property": ["r²SCAN single point with band energies (7 atoms, 60 k-points, bands at 88 k-points): 13 s on 4 vCPUs (Intel Xeon).", "r²SCAN single point with band energies, 4 runs (7 atoms, 60 k-points): from 7 s to 20 s (both of those: bands at 320 k-points) on 16 vCPUs, summing to 59 s.", "BoltzTraP2, band interpolation and Boltzmann transport (7 atoms, 3 bands, 597 irreducible k-points): 7 s on 4 vCPUs (AMD EPYC).", "Together these used 17 vCPU-minutes."]}}